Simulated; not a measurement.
{"formula": "Rb2ZnPu3O12", "space_group": "P-1", "property": "magnetic ordering temperature, exchange couplings and magnons", "method": {"name": "r²SCAN+U (U = 1 eV on Pu) fit to collinear orders' energies, with a classical Monte Carlo", "program": "The DFT code and UppASD 6.0.2", "known_error": "Our tests had too few crystals with such spins to give its error."}, "notes": ["These values belong to the calculated collinear order, which may well not be the real one, and another order would have others.", "The couplings are from the energies of collinear orders, with the relaxed crystal held. 26 runs were made, in cells of up to 36 atoms. The k-meshes have 18 to 36 points.", "The Curie–Weiss temperature is much rougher than an ordering temperature, and can have the wrong sign where couplings compete.", "With a U the couplings and magnons may still be too strong. Classical spins order too low, which can hide that in the temperature.", "An element's sites are numbered as they come in the structure.", "The remaining notes are on the crystal's structure and ground state.", "With spin–orbit coupling a gap in r²SCAN+U is usually too narrow, so it needn't be nearer the real one than the gap without.", "r²SCAN+U can choose the wrong magnetic order, or give one to a crystal that really has none.", "With a U, an order of the f orbitals can distort a crystal far more than it really does."], "caution": "The crystal's structure or ground state is in some doubt; see the notes after the results.", "structure": {"cell": {"a": 7.289, "b": 7.33, "c": 7.368, "alpha": 65.01, "beta": 64.63, "gamma": 64.95}, "sites": [["Rb", "2i", 0.3646, 0.3882, 0.3574], ["Zn", "1a", 0, 0, 0], ["Pu", "1b", 0, 0, 0.5], ["Pu", "1c", 0, 0.5, 0], ["Pu", "1d", 0.5, 0, 0], ["O", "2i", 0.0485, 0.073, 0.6841], ["O", "2i", 0.0549, 0.663, 0.6965], ["O", "2i", 0.0699, 0.6866, 0.0524], ["O", "2i", 0.3006, 0.9334, 0.3512], ["O", "2i", 0.3236, 0.9459, 0.9236], ["O", "2i", 0.3295, 0.3185, 0.9338]], "relaxed_in": "r²SCAN+U (U = 1 eV on Pu)", "starting_structure": "a calculated one from the Alexandria database"}, "values": {"curie_temperature_K": null}, "ground_state": {"method": "r²SCAN+U", "program": "dft", "energy_above_hull_meV_per_atom": 91, "magnetic_order": "ferrimagnetic", "kind_of_order_is_decided_in_this_method": false}, "notes_on_the_results": {"notes": ["Because of the f moments of Pu, none of the figures below is given as a value.", "They are fitted to E = −Σ J e·e over pairs of unit vectors, so a positive J favours parallel spins. There are 16 couplings, out to 7.4 Å, which take in those of longer bonds. Of the couplings, 9 are too small to tell from none, and taken as none. The fit has no separate term for 2 bonds within that reach, the shortest at 7.37 Å, so their couplings are either missing or taken in by others. The fit misses the energies by 0.21 meV per spin, where those energies span 12 meV per spin. With only 7 of the couplings it misses by 0.25, so the others may be standing in for something else, and the results are rough. The spins are Pu3 2.0, Pu1 1.0 and Pu2 1.0 μB, by the orders' net moments. Spin–orbit coupling is left out, and the functional describes the f moments of Pu badly, so what follows may be far from the truth.", "The chief couplings in meV, each with the first atom's number of such neighbours and how their spins lie: Pu3–Pu1 −1.01 (2 at 3.92 Å, opposed), −0.28 (2 at 6.19 Å, opposed), +0.30 (2 at 6.83 Å, opposed); Pu3–Pu2 +6.55 (2 at 3.92 Å, parallel), −0.36 (2 at 6.17 Å, parallel); Pu1–Pu2 −2.52 (2 at 3.95 Å, opposed), −0.20 (2 at 6.20 Å, opposed).", "All of one atom's couplings add up to: Pu3 +14.4, Pu1 +7.42, Pu2 +17.8 meV. In such a sum each counts as positive where it favours this order. In the model, parallel spins lie 4.9 meV per spin above this order, with the structure held.", "In the model this order is stable against every small turn, so no spiral, canting or other order lies lower.", "In a classical Monte Carlo (UppASD) it orders at 19 K, against 57 K in mean field. The Curie–Weiss temperature is +20 K for these classical spins. In a ferrimagnet the Curie–Weiss temperature describes only the susceptibility far above the transition, and says little about the transition itself.", "Magnons, by UppASD's linear spin-wave theory without anisotropy: their band is 47 meV wide, and the stiffness D of ħω = Dq² is 40 meV Å², the geometric mean of three principal values that run from 3.9 to 210. That is an exchange stiffness A of 0.10 pJ/m.", "With the same couplings, quantum spins that all had one S would have mean-field and Curie–Weiss temperatures (S + 1)/S times as large as these classical ones. But the model's moments differ in size, and if the real spins do too, no such factor holds.", "The remaining notes are on the crystal's structure and ground state.", "The crystal's relaxation began in space group R-3m with 18 atoms in the primitive cell, and didn't keep that symmetry.", "The ground state's moments on plutonium are the spins alone, without the orbital moments that spin–orbit coupling brings. The real moments on plutonium, and their order, may be quite different, or they may vanish.", "The magnetic order is undecided, since the lowest states are too close to rank with confidence.", "The gap depends on the order: in r²SCAN+U and on the same k-points, another state, with opposed spins and no net moment, has a gap that is 0.05 eV wider."]}, "run_times": {"this_property": ["r²SCAN+U single point, 26 runs (spin-polarised): from 18 s (18 atoms, 36 k-points) to 3.4 min (36 atoms, 18 k-points) on 16 vCPUs, summing to 40 min.", "UppASD, classical Heisenberg Monte Carlo temperature scan with the model's ground state and spin waves (3 spins and 14 couplings per cell, supercells of some thousands of spins): 16 s on 16 vCPUs (AMD EPYC).", "Together these used 11 vCPU-hours."]}}